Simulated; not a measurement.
{"material": "amorphous SiO₂/largely crystalline HfO₂ with an oxide layer of 75% Dy and 25% Ge", "family": "dipole layers between amorphous silica and largely crystalline hafnia", "design": {"dopant": "Ge", "codopant": "Dy", "share": 75}, "added_cations_1e14_per_cm2": {"Dy": 5.44, "Ge": 1.81}, "method": "Learned potentials made this structure. NEP89 quenched the two films, and PET-MAD relaxed them, and then, with every mass set to 25 u, melted the middle of the stack at 5000 K, held it at 3200 K for 4.5 ps, cooled it to 1400 K in 9 ps and then to 100 K, and relaxed it. r²SCAN in our DFT code at 500 eV (PAW, Γ point, dipole correction) then relaxed it for up to 12 steps, towards 0.12 eV/Å. Atoms tagged 0 stayed where the potentials put them, and those tagged 2 moved as one body. The undoped stacks' and crystalline oxides' values were calculated beforehand in our DFT code, with the same PAW files. A threshold shift is the vacuum step of a blank, which is the same stack with a layer of HfO₂, less this stack's. The learned potential is poor for open 4f shells, so it melted Y in place of Dy, and only the DFT relaxation tells the two apart. There Dy is trivalent, with its 4f electrons held in the core, so their levels are left out of the gap.", "check_against_measurements": "This method missed its check: for six elements, differences between mean shifts were 0.32 V off, where 0.25 was allowed and predicting no change gives 0.44. That supports a large change's direction, and not its size. The other quantities are unchecked. Measured with Dy alone, in other stacks: about −0.25 V from a 1 nm cap, of which an unknown share reached the interface (Van Elshocht et al., Journal of Vacuum Science and Technology B 27, 209, 2009). No measured shift was compared for Ge.", "limits": "There is no silicon channel, gate metal or fixed charge, and the layer was put at the interface by hand. The potentials have no explicit long-range electrostatics. PET-MAD's energies favour large dipoles more than r²SCAN's do, so it probably exaggerates differences between layers. The slab's free faces can set its gap. The melt's height is fixed by an assumed volume for each oxide, which the added thickness mostly repeats.", "note": "This is one small glass. Its step scatters from glass to glass by 0.6 to 1.2 V, depending on the layer, so only the mean of many is a prediction. A state's shares are as our DFT code divides it among the atoms, and another division would give other shares.", "caution": "Some of these results are doubtful; see the notes after them.", "zero_of_the_shifts": "The blank only adds HfO₂ to HfO₂, which should shift nothing, yet its vacuum step lies 0.26 ± 0.05 V from that of the stack with no layer, for an unknown cause. So the zero of these shifts is unsure by about that much, and those from the blank were mostly more negative than the measured ones.", "threshold_shift_of_all_cells_V": {"mean": -0.312, "standard_error": 0.073, "cells": 125, "mean_from_the_stack_with_no_layer": -0.043}, "r2SCAN": {"vacuum_step_hafnia_less_silica_eV": -0.573, "slab_gap_eV": 4.131, "highest_filled_state_shares": {"O": 0.93, "Si": 0.0, "Hf": 0.01, "Ge": 0.0, "Dy": 0.05}, "lowest_empty_state_shares": {"O": 0.43, "Si": 0.01, "Hf": 0.52, "Ge": 0.03, "Dy": 0.01}, "threshold_shift_V": -1.072, "largest_force_left_eV_per_angstrom": 0.114, "dopants": {"Dy": {"effective_coordination_number": 5.38, "oxygen_bond_angstrom": 2.256, "share_of_its_oxygens_on_Si": 0.32, "share_of_its_oxygens_on_Hf": 0.47}, "Ge": {"effective_coordination_number": 4.68, "oxygen_bond_angstrom": 1.821, "share_of_its_oxygens_on_Si": 0.0, "share_of_its_oxygens_on_Hf": 0.78}}, "Si_O_Si_bridges": 45, "oxygens_on_one_Si": 6, "O_O_bonds": 0}, "structure_from_the_learned_potentials": {"cell_angstrom": [10.5, 10.5, 29.0], "elements": "O O O O O O Si Si Si O O O Si O Si Si Si Si O O O O O Si O O O Si O O Si O O O Si O O O Si O O Si O O O O O Si Si O Si O O O O O Si O O Si O Si O Si Si Si O O Si O O O O Hf Hf O Hf Hf O O Hf O O O Hf O O O O O O O Hf O Hf O O O O O Hf Hf O O O Hf Hf Hf O Hf O Hf O O O Hf O Hf O O O O O Hf O O O O O Hf O O Hf O Hf O O O Hf O O Hf Hf O Ge Dy O O O O Dy O O Dy Dy Dy O O Dy Ge O O O O O", "tags": "110011000000110100011000011101011011011011000001000010111000010101010111122221121222212121222121212221222112111121121212212111122212111111112212111111111111111111111", "positions_angstrom": [[0.46, 5.685, 12.346], [2.214, 5.507, 10.216], [2.245, 6.961, 5.908], [9.739, 0.756, 5.122], [1.004, 1.055, 11.163], [6.227, 10.232, 10.518], [4.377, 3.445, 6.69], [8.325, 4.834, 6.47], [2.793, 5.748, 6.837], [3.972, 4.904, 6.057], [1.731, 2.239, 8.76], [9.006, 8.667, 5.449], [1.673, 9.268, 13.689], [3.018, 9.03, 12.804], [6.05, 4.673, 8.698], [8.31, 1.166, 12.594], [5.438, 9.182, 6.526], [8.047, 7.608, 6.246], [8.058, 1.578, 6.892], [5.472, 2.653, 10.946], [3.814, 7.296, 11.019], [2.16, 9.079, 7.659], [0.265, 2.458, 6.698], [9.608, 6.411, 8.481], [4.755, 3.789, 8.25], [7.122, 4.136, 9.813], [0.517, 9.201, 12.491], [0.128, 10.16, 11.25], [3.973, 8.956, 5.851], [6.424, 4.619, 12.5], [6.451, 1.424, 6.77], [7.974, 2.611, 11.874], [4.173, 6.869, 13.834], [10.213, 9.863, 7.329], [0.685, 5.268, 10.831], [0.522, 3.618, 10.697], [1.187, 9.284, 5.251], [5.2, 5.762, 9.605], [4.234, 1.67, 10.961], [9.506, 5.06, 7.583], [9.909, 5.903, 9.99], [4.096, 7.857, 12.538], [5.422, 9.258, 8.169], [1.712, 4.614, 7.308], [3.032, 2.526, 6.576], [6.487, 8.022, 6.12], [5.645, 2.652, 6.058], [3.626, 6.253, 9.764], [9.346, 2.083, 6.032], [3.34, 6.514, 8.149], [2.411, 8.58, 6.123], [6.914, 4.845, 7.317], [6.944, 0.356, 12.988], [8.411, 7.38, 7.855], [0.387, 9.454, 9.808], [9.131, 0.22, 11.558], [1.462, 2.379, 10.337], [0.404, 7.352, 8.252], [8.251, 6.157, 5.533], [1.647, 2.975, 7.331], [6.047, 0.08, 5.966], [5.779, 10.197, 12.095], [5.942, 1.275, 8.303], [6.754, 3.595, 11.323], [10.173, 9.781, 5.708], [5.398, 0.03, 9.156], [8.738, 3.546, 5.548], [3.989, 0.655, 9.715], [0.667, 8.96, 8.273], [4.467, 0.713, 12.266], [1.54, 0.284, 14.27], [2.9, 2.581, 11.155], [5.31, 0.32, 16.438], [2.026, 4.421, 22.346], [9.023, 4.414, 22.352], [0.274, 0.279, 22.054], [0.279, 7.004, 23.447], [7.141, 8.019, 19.663], [5.493, 9.381, 20.223], [7.277, 5.53, 22.067], [9.021, 0.122, 18.496], [7.277, 0.281, 22.061], [5.528, 5.86, 23.878], [0.258, 3.001, 21.863], [3.775, 1.751, 23.447], [9.046, 4.111, 20.124], [2.024, 0.611, 23.864], [8.916, 1.546, 14.036], [5.523, 3.049, 23.832], [1.971, 4.148, 20.188], [2.034, 8.304, 23.81], [3.793, 8.253, 21.859], [0.27, 1.752, 23.446], [5.061, 5.924, 16.295], [3.784, 7.006, 23.447], [3.777, 4.658, 18.434], [9.03, 8.301, 23.824], [9.452, 5.532, 15.646], [2.03, 5.864, 23.87], [2.018, 3.051, 23.813], [5.53, 9.666, 22.343], [0.421, 8.084, 19.731], [9.026, 0.606, 23.872], [3.779, 0.281, 22.052], [5.534, 8.302, 23.822], [7.34, 2.859, 19.735], [5.557, 0.319, 18.656], [5.529, 4.415, 22.355], [4.408, 2.111, 17.961], [3.855, 3.038, 19.726], [0.201, 1.411, 18.195], [9.131, 5.016, 17.53], [5.521, 0.606, 23.87], [7.231, 4.094, 18.038], [7.649, 6.523, 18.413], [7.273, 1.752, 23.454], [2.175, 1.672, 19.674], [9.025, 9.665, 22.345], [5.546, 1.693, 20.114], [9.032, 5.859, 23.876], [3.783, 3.002, 21.866], [5.638, 4.237, 20.147], [3.781, 5.528, 22.062], [3.676, 8.258, 19.691], [3.874, 2.406, 15.048], [1.972, 9.451, 20.266], [9.023, 3.047, 16.375], [9.017, 3.049, 23.83], [7.271, 2.999, 21.869], [2.027, 9.67, 22.339], [7.286, 1.439, 18.188], [0.276, 5.527, 22.061], [5.723, 5.435, 18.22], [9.047, 9.025, 20.059], [0.227, 2.827, 19.715], [9.008, 1.544, 20.017], [5.331, 6.987, 19.478], [10.499, 6.576, 18.465], [1.903, 5.546, 18.472], [7.159, 9.461, 18.332], [0.273, 8.252, 21.861], [7.282, 7.006, 23.454], [3.373, 7.102, 15.917], [7.283, 8.25, 21.864], [1.882, 0.278, 18.572], [0.117, 1.481, 15.88], [5.512, 8.684, 12.511], [2.157, 5.659, 16.31], [0.54, 9.526, 18.298], [8.986, 0.186, 16.502], [1.128, 5.369, 14.353], [2.955, 4.381, 13.608], [2.244, 0.859, 16.825], [7.285, 1.501, 15.936], [2.33, 2.335, 13.495], [8.689, 3.878, 14.355], [3.614, 10.022, 18.556], [2.105, 6.891, 20.02], [5.016, 4.596, 14.287], [3.895, 1.39, 16.432], [1.779, 8.056, 14.807], [3.17, 7.503, 17.821], [0.57, 3.222, 14.405], [0.421, 4.11, 18.101], [6.699, 3.347, 14.951]]}, "structure_after_r2SCAN": {"cell_angstrom": [10.5, 10.5, 29.0], "elements": "O O O O O O Si Si Si O O O Si O Si Si Si Si O O O O O Si O O O Si O O Si O O O Si O O O Si O O Si O O O O O Si Si O Si O O O O O Si O O Si O Si O Si Si Si O O Si O O O O Hf Hf O Hf Hf O O Hf O O O Hf O O O O O O O Hf O Hf O O O O O Hf Hf O O O Hf Hf Hf O Hf O Hf O O O Hf O Hf O O O O O Hf O O O O O Hf O O Hf O Hf O O O Hf O O Hf Hf O Ge Dy O O O O Dy O O Dy Dy Dy O O Dy Ge O O O O O", "tags": "110011000000110100011000011101011011011011000001000010111000010101010111122221121222212121222121212221222112111121121212212111122212111111112212111111111111111111111", "positions_angstrom": [[0.459, 5.751, 12.283], [2.237, 5.495, 10.198], [2.245, 6.961, 5.908], [9.739, 0.756, 5.122], [0.986, 1.066, 11.155], [6.271, 10.273, 10.491], [4.377, 3.445, 6.69], [8.325, 4.834, 6.47], [2.793, 5.748, 6.837], [3.972, 4.904, 6.057], [1.731, 2.239, 8.76], [9.006, 8.667, 5.449], [1.734, 9.244, 13.587], [3.074, 9.048, 12.686], [6.05, 4.673, 8.698], [8.358, 1.109, 12.446], [5.438, 9.182, 6.526], [8.047, 7.608, 6.246], [8.058, 1.578, 6.892], [5.462, 2.714, 10.92], [3.829, 7.378, 10.892], [2.16, 9.079, 7.659], [0.265, 2.458, 6.698], [9.608, 6.411, 8.481], [4.755, 3.789, 8.25], [7.165, 4.114, 9.742], [0.546, 9.154, 12.427], [0.156, 10.138, 11.218], [3.973, 8.956, 5.851], [6.619, 4.603, 12.427], [6.451, 1.424, 6.77], [8.011, 2.514, 11.682], [4.249, 6.821, 13.633], [10.213, 9.863, 7.329], [0.702, 5.28, 10.802], [0.535, 3.626, 10.698], [1.187, 9.284, 5.251], [5.208, 5.746, 9.611], [4.259, 1.684, 10.919], [9.506, 5.06, 7.583], [9.906, 5.887, 9.971], [4.146, 7.873, 12.419], [5.422, 9.258, 8.169], [1.712, 4.614, 7.308], [3.032, 2.526, 6.576], [6.487, 8.022, 6.12], [5.645, 2.652, 6.058], [3.634, 6.252, 9.742], [9.346, 2.083, 6.032], [3.34, 6.514, 8.149], [2.411, 8.58, 6.123], [6.914, 4.845, 7.317], [6.992, 0.353, 12.958], [8.411, 7.38, 7.855], [0.443, 9.457, 9.785], [9.122, 0.115, 11.426], [1.456, 2.379, 10.329], [0.404, 7.352, 8.252], [8.251, 6.157, 5.533], [1.647, 2.975, 7.331], [6.047, 0.08, 5.966], [5.81, 10.216, 12.063], [5.942, 1.275, 8.303], [6.823, 3.566, 11.244], [10.173, 9.781, 5.708], [5.409, 0.028, 9.149], [8.738, 3.546, 5.548], [4.0, 0.646, 9.697], [0.667, 8.96, 8.273], [4.515, 0.74, 12.227], [1.596, 0.273, 14.104], [2.915, 2.577, 11.09], [5.39, 0.174, 16.073], [2.142, 4.244, 21.999], [9.139, 4.238, 22.005], [0.39, 0.103, 21.707], [0.396, 6.828, 23.1], [7.253, 7.863, 19.329], [5.622, 9.229, 19.879], [7.394, 5.353, 21.72], [9.113, -0.054, 18.164], [7.394, 0.104, 21.714], [5.645, 5.684, 23.531], [0.375, 2.825, 21.516], [3.892, 1.575, 23.1], [9.161, 3.949, 19.733], [2.14, 0.435, 23.517], [9.044, 1.51, 13.829], [5.639, 2.872, 23.485], [2.073, 3.975, 19.864], [2.151, 8.128, 23.463], [3.91, 8.077, 21.512], [0.387, 1.576, 23.099], [5.166, 5.762, 16.011], [3.9, 6.83, 23.1], [3.878, 4.487, 18.131], [9.146, 8.125, 23.477], [9.524, 5.422, 15.452], [2.146, 5.688, 23.523], [2.134, 2.874, 23.466], [5.646, 9.49, 21.996], [0.534, 7.921, 19.386], [9.142, 0.43, 23.525], [3.895, 0.104, 21.705], [5.65, 8.126, 23.475], [7.428, 2.672, 19.395], [5.677, 0.149, 18.307], [5.645, 4.239, 22.008], [4.567, 1.973, 17.641], [3.965, 2.856, 19.396], [0.304, 1.207, 17.92], [9.204, 4.84, 17.324], [5.637, 0.43, 23.523], [7.282, 3.928, 17.74], [7.756, 6.348, 18.126], [7.39, 1.576, 23.107], [2.297, 1.511, 19.342], [9.141, 9.489, 21.998], [5.659, 1.508, 19.784], [9.149, 5.682, 23.529], [3.9, 2.825, 21.519], [5.737, 4.063, 19.826], [3.898, 5.352, 21.715], [3.813, 8.121, 19.372], [3.962, 2.375, 14.812], [2.084, 9.308, 19.918], [9.066, 2.93, 16.145], [9.133, 2.873, 23.483], [7.388, 2.823, 21.522], [2.144, 9.494, 21.992], [7.392, 1.257, 17.846], [0.392, 5.35, 21.714], [5.807, 5.278, 17.947], [9.159, 8.865, 19.706], [0.344, 2.642, 19.388], [9.095, 1.376, 19.684], [5.456, 6.824, 19.208], [10.591, 6.374, 18.198], [2.001, 5.35, 18.192], [7.258, 9.269, 17.959], [0.39, 8.075, 21.514], [7.398, 6.83, 23.107], [3.49, 6.984, 15.656], [7.4, 8.074, 21.517], [2.005, 0.097, 18.251], [0.196, 1.432, 15.663], [5.563, 8.694, 12.436], [2.267, 5.562, 16.105], [0.685, 9.328, 17.933], [9.113, 0.05, 16.181], [1.098, 5.337, 14.265], [2.969, 4.386, 13.469], [2.355, 0.78, 16.546], [7.376, 1.321, 15.607], [2.349, 2.355, 13.362], [8.722, 3.818, 14.152], [3.735, 9.891, 18.23], [2.229, 6.754, 19.669], [5.078, 4.468, 14.129], [4.002, 1.272, 16.129], [1.864, 8.017, 14.669], [3.402, 7.41, 17.526], [0.584, 3.208, 14.215], [0.553, 3.903, 17.768], [6.752, 3.192, 14.726]]}, "notes_on_the_results": {"known_limit": "Where our DFT code holds a lanthanide's 4f shell in the core, it uses pslibrary's PAW files with an added f projector. That projector was set by agreement with VASP, so a repeat in VASP isn't wholly independent. "}, "run_times": ["melt and quench of 2 cells with the learned potential PET-MAD, 64 runs (165 atoms): 2,456 to 5,057 s each on 4 vCPUs (AMD EPYC, Intel Xeon).", "r²SCAN relaxation in our DFT code, 128 runs (165 atoms): 150 to 1,393 s each on 16 vCPUs (AMD EPYC, Intel Xeon).", "HSE06 single point in our DFT code, 3 runs (165 atoms): 461 to 1,679 s each on 16 vCPUs (AMD EPYC, Intel Xeon)."]}